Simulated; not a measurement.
{"formula": "CsK2I3", "space_group": "Immm", "property": "refractive index and optical absorption", "method": {"name": "r²SCAN+rVV10 by independent particles, moved to HSE06's gap, without excitons, local fields, phonons or spin–orbit coupling", "program": "dft", "known_error": "In our tests on 54 crystals with direct gaps over 1.2 eV, it missed the refractive index measured below the gap by 3% on average, while Abbe numbers were about a quarter too high, and absorption near the edge was often only half the measured."}, "notes": ["The onsets rest on HSE06's gap, which is too narrow in such halides, and leave out excitons, which lower a real edge and so take back part of that error. In our tests on five, that gap lay from 1.5 eV under the measured edge of absorption to 0.3 above it.", "The remaining notes are on the crystal's structure and ground state.", "The gap of a halide in r²SCAN+rVV10 is typically 25 to 35% too narrow, by our tests.", "With spin–orbit coupling a gap in r²SCAN+rVV10 is usually too narrow, so it needn't be nearer the real one than the gap without."], "caution": "Some of these results are doubtful; see the notes after them.", "values": {"refractive_index_at_long_wavelengths": 1.71, "electronic_permittivity": 2.94, "refractive_index_at_589_nm": 1.75, "birefringence_at_long_wavelengths": 0.004, "birefringence_at_589_nm": 0.004, "abbe_number": 27, "onset_of_direct_absorption_at_1_per_μm_eV": 4.94, "onset_above_band_gap_eV": 0.04, "onset_of_direct_absorption_at_10_per_μm_eV": 5.65, "direct_absorption_at_589_nm_per_μm": 0, "efficiency_of_an_ideal_solar_cell_0.5_μm_thick_by_direct_absorption_percent": 0.0}, "structure": {"cell": {"a": 5.073, "b": 7.312, "c": 15.422}, "sites": [["Cs", "2a", 0, 0, 0], ["K", "4i", 0, 0, 0.3359], ["I", "2d", 0.5, 0, 0.5], ["I", "4j", 0.5, 0, 0.1815]], "relaxed_in": "r²SCAN+rVV10", "starting_structure": "a calculated one from the Alexandria database"}, "ground_state": {"method": "r²SCAN+rVV10", "program": "dft", "energy_above_hull_meV_per_atom": 30, "magnetic_order": "none"}, "notes_on_the_results": {"notes": ["Every transition is moved up by 0.50 eV, which makes the least direct gap 4.90 eV, as in HSE06. That is also its band gap.", "The transition across r²SCAN+rVV10's least direct gap, at Γ, is allowed: its Kane energy 2|p|²/m is 4.54 eV, as a mean over polarisations (5.9 along a, 7.7 along b and 0.00 along c). That is summed over the 2 transitions within about 0.03 eV of the lowest. Another strong transition lies only 0.05 eV higher, and isn't counted.", "The polarisations' onsets lie close together: their spread, from where one reaches 1 per μm to where all do, is 0.04 eV.", "Up to 12 eV, the mean ε₂, smoothed by 0.1 eV, has peaks of 4.8 at 7.0 eV and 5.2 at 8.5 eV.", "Spin–orbit coupling, which is left out, narrows the least direct gap by 0.33 eV, and may move the onsets by as much.", "The remaining notes are on the crystal's structure and ground state.", "Another structure of this formula, one from OQMD in space group P-3m1, lies 10 meV per atom below the crystal."]}, "run_times": {"this_property": ["HSE06 single point with band energies (6 atoms, 32 k-points, bands at 3 k-points): 16 s on 16 vCPUs (Intel Xeon).", "r²SCAN+rVV10 single point with independent-particle optics (6 atoms, 64 k-points, 32-point k-mesh for the optics, 86 bands, k·p interpolation between the k-points): 49 s on 4 vCPUs (Intel Xeon).", "r²SCAN+rVV10 single point with independent-particle optics (6 atoms, 64 k-points, 1 k-point for the optics, 22 empty bands): 27 s on 4 vCPUs (Intel Xeon).", "Together these used 9.3 vCPU-minutes."]}}